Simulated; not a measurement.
{"fragment": "CH3CCH3", "formula": "C3H6", "face": "tetragonal MoSi₂(110)", "about": "Part of a network of reactions for the thermal atomic layer deposition of MoSi2 on itself. The slab was cut from the crystal at rev-vdW-DF2's lattice (a = 3.215, c = 7.867 Å), and is 6.8 Å thick, with its lowest 50% of atoms held and Mo and Si outermost. In rev-vdW-DF2 its surface energy is 8% above that of the lowest face that was tried, (112), at chemical potentials midway between those of the film's equilibria with its two neighbouring solids. In rev-vdW-DF2's tests of this slab with Cl, CO and an adatom, a finer k-mesh than the energies' moved an energy of adsorption by up to 0.005 eV (0.2%), a wider cell (where the site was the same) by 0.007 eV (0.3%), and more held layers by 0.04 eV (2.1%), where the percentages are of those energies' mean size. The film is taken to be this form of the crystal, though it may grow in another, or be amorphous.", "method": "Plane-wave PAW DFT. rev-vdW-DF2 made the structures and vibrations, from starts that learned potentials proposed, and r²SCAN+rVV10, optB88-vdW and RPBE are single points on those structures. optB88-vdW is close kin to rev-vdW-DF2, so their agreement shows little, and RPBE has no dispersion, so it binds large fragments too weakly. A star marks what is adsorbed. Each fragment is alone in its cell on a clean face, where a film that grows is crowded and rough. Energies are electronic, with no zero-point energy unless they say so. The slab is Mo28Si56, with its lowest 42 atoms held, in a cell of 1.25 nm² by 25 Å, with a dipole correction. Its k-mesh is 2×2 shifted for structures and 3×3 for energies, which are extrapolated from a Gaussian smearing of 0.2 eV. Each energy had a search for lower electronic states. rev-vdW-DF2's also tested for a magnet, and the other methods have spin only where it found one. Free molecules and solids were relaxed in rev-vdW-DF2 too, in cells and meshes of their own, and each method has one cutoff for them and the slab. Atoms count as bonded within 1.22 times the sum of their covalent radii plus 0.1 Å, and hollows of different stacking aren't told apart. Wavenumbers are with the slab held still, so by the reduced mass the stretch of a bond to one of its atoms is too low, by up to about half where that atom is much the lighter.", "search": "The learned potential PET-MAD relaxed 112 starts, which were made by docking it at random sites. It then tried 64 changes to the lowest. Another learned potential relaxed 144 more starts. DFT relaxed 5 of the proposed structures.", "known_errors": ["Against 9 binding energies of H, O and small molecules on Ru, Rh and Ir, derived from measurements, the mean absolute error was 0.33 eV (29% of the mean size) in rev-vdW-DF2, 0.49 (43%) in r²SCAN+rVV10, 0.33 (29%) in optB88-vdW and 0.29 (25%) in RPBE. In rev-vdW-DF2, all of them were too strong. RPBE's error is mostly that of NH₃ and two alkanes, which it binds too weakly or not at all. In rev-vdW-DF2, 7 differences between them of over 0.2 eV (0.61 on average) were 25% off, and 100% had the right sign. So rev-vdW-DF2 missed our pass mark (0.2 eV and 25%, with differences under 50% off and 85% right in sign). Trends between faces are barely tested. No measured case had a halogen, a precursor or a large ligand, or was on Mo or a compound.", "A random 75 early fragments were searched again, about three times as hard and from another seed. In rev-vdW-DF2 that found a state over 0.1 eV lower (3% of a mean formation energy) in 6 of them, by at most 0.8 eV. The larger ones among them had had about 50 to 65 starts on PET-MAD, where later ones have 112."], "formation_energy_eV": {"reaction": "3 CH4(g) → CH3CCH3* + 3 H2(g)", "rev-vdW-DF2": 1.8, "r²SCAN+rVV10": 1.99, "optB88-vdW": 1.83, "RPBE": 3.06, "range": "1.26 eV, 58% of their mean size (0.19 eV without RPBE)", "signs": "agree"}, "in_rev-vdW-DF2": {"bonded": "H to 1 Mo (×2); C to 2 Si", "bonds_to_the_slab_Å": {"H4–Mo(s)": [2.09], "C5–Si(s)": [1.98, 1.98], "H7–Mo(s)": [2.09]}, "own_bonds_Å": {"C1–H2": 1.1, "C1–H3": 1.1, "C1–H4": 1.13, "C1–C5": 1.53, "C5–C6": 1.53, "C6–H7": 1.13, "C6–H8": 1.1, "C6–H9": 1.1}, "bader_charge_e": -1.18, "bader_charges_e": {"C1": -0.0, "H2": 0.02, "H3": 0.02, "H4": -0.07, "C5": -1.11, "C6": -0.0, "H7": -0.07, "H8": 0.02, "H9": 0.02}, "work_function_eV": {"clean": 4.45, "with_it": 4.0}, "d_band_centre_of_the_bonded_atoms_when_clean_eV": -0.11, "largest_move_of_a_slab_atom_Å": 0.11, "wavenumbers_cm-1": "105 129 142 175 198 292 329 448 486 865 922 948 998 1045 1127 1309 1331 1367 1382 1463 1484 2653 2660 2905 2908 2959 2960", "poses_and_their_eV_above_it_on_the_structures_mesh": [["H to 1 Mo (×2); C to 2 Si", 0.0], ["C to 1 Mo and 1 Si; C to 1 Mo; H to 1 Mo", 0.37], ["C to 1 Mo and 1 Si", 0.4], ["C to 1 Mo", 0.53]], "structure_Å": "C1 0.00 0.00 2.45; H2 -0.88 0.19 3.08; H3 0.88 -0.15 3.10; H4 0.20 1.00 1.96; C5 -0.23 -1.22 1.54; C6 -0.47 -2.44 2.45; H7 -0.65 -3.44 1.96; H8 -1.36 -2.29 3.08; H9 0.41 -2.62 3.10; Mo(s) 0.22 1.12 -0.12; Si(s) 1.07 -1.47 0.08; Si(s) -1.53 -0.97 0.07; Mo(s) -0.68 -3.56 -0.12"}, "run_times": ["a search for a fragment's poses with the learned potential PET-MAD (93 atoms): 613 s on 16 vCPUs (Intel Xeon).", "relaxations with a learned potential, and not DFT (93 atoms): 15 s on one shared H100.", "rev-vdW-DF2 relaxation of a slab, 6 runs (84 to 93 atoms): 23 to 211 s each on 16 vCPUs (AMD EPYC, Intel Xeon).", "rev-vdW-DF2 single point on a slab, with a search for lower electronic states, 3 runs (84 to 93 atoms): 23 to 347 s each on 16 vCPUs (AMD EPYC, Intel Xeon).", "r²SCAN+rVV10 single point on a slab, with a search for lower electronic states, 2 runs (84 to 93 atoms): 89 to 124 s each on 16 vCPUs (AMD EPYC).", "optB88-vdW single point on a slab, with a search for lower electronic states, 2 runs (84 to 93 atoms): 34 to 77 s each on 16 vCPUs (AMD EPYC).", "RPBE single point on a slab, with a search for lower electronic states, 2 runs (84 to 93 atoms): 36 to 37 s each on 16 vCPUs (AMD EPYC).", "rev-vdW-DF2 force constants of an adsorbate by finite differences in the DFT code, 2 runs (93 atoms): 352 to 362 s each on 16 vCPUs (AMD EPYC)."]}